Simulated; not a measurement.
{"formula": "CdInAsS", "space_group": "R3m", "property": "point defect", "of": {"defect": "N on S's site"}, "method": {"name": "r²SCAN+rVV10 supercell at one k-point, searched from several starting structures in PBEsol, corrected for its size, and set against HSE06's band edges", "program": "VASP 6.6.1, with our DFT code for the band edges and the permittivity, and pydefect 0.10.1 for the correction", "known_error": "Twenty-four acceptors' levels were 0.26 eV from measured ones on average, and mostly too deep; formation energies were 0.5 eV off for Schottky and Frenkel pairs, nearly all in halides, and a like calculation of neutral oxygen vacancies was 0.8 eV off."}, "notes": ["Charges from +1 to −1 were calculated, in a supercell of 48 atoms whose images lie 11.2 Å apart. There, at one mean-value k-point, away from Γ, VASP relaxed ten defect structures with PBEsol, and then, with r²SCAN+rVV10, the best at each charge that the defect held. A relaxation stops, often at its first step in the second functional, once it is predicted to gain under 4 meV more in the first or 8 meV in the second, and that gain is counted. One that runs out of steps may have up to 50 meV left. The size correction (after Kumagai and Oba) uses a static permittivity of 11.4 to 12.4 by axis.", "N₂ is taken as no richer than at 1000 K and 1 bar, and all else is at 0 K.", "Only the nearest neighbours are listed, so longer bonds may be left out."], "caution": "Some of these results are doubtful; see the notes after them.", "values": {"host_band_gap_eV": 0.91, "stable_charges": [0, -1], "transition_levels": [{"charges": "0/-1", "above_valence_band_eV": 0.04, "below_conduction_band_eV": 0.88, "kind": "shallow acceptor"}], "formation_energy_with_fermi_level_at_valence_band_top_eV": {"0": 2.68, "-1": 2.72}, "formation_energy_with_fermi_level_in_mid_gap_eV": 2.26, "growth_for_these_energies": {"favours_the_defect": "most", "chemical_potentials_from_elements_at_0_K_eV": {"N": -1.03, "S": -1.57}, "in_equilibrium_with": ["the phases into which the crystal would decompose, in its place", "elemental Cd", "N₂ gas at 1000 K and 1 bar", "solid CdS from the Materials Project"]}}, "structure": {"cell": {"a": 4.232, "c": 20.628}, "sites": [["Cd", "3a", 0, 0, 0], ["In", "3a", 0, 0, 0.4981], ["As", "3a", 0, 0, 0.8733], ["S", "3a", 0, 0, 0.3753]], "relaxed_in": "r²SCAN+rVV10", "starting_structure": "a calculated one, made by putting other elements into a structure from the Materials Project or the Crystallography Open Database and relaxing it with the learned potential PET-OMat"}, "ground_state": {"method": "r²SCAN+rVV10", "program": "our DFT code", "energy_above_hull_meV_per_atom": 20, "magnetic_order": "none"}, "notes_on_the_results": {"notes": ["Aligned by the mean electrostatic potential, HSE06's valence-band top lies 0.19 eV below r²SCAN+rVV10's, and its conduction-band bottom 0.20 eV above r²SCAN+rVV10's, whose gap is 0.53 eV with the supercell's settings. Unless it is said below, a deep level stays put while those edges move, so its depth changes by that edge's shift.", "The level (0/−1) is shallow: no deeper state of its hole was found by a search that began in PBEsol, and a hydrogen-like model with a calculated band mass of 0.38 free-electron masses binds it by roughly 0.036 eV.", "At a charge of −1, it has 1 In at 2.14 Å and 3 Cd at 2.22 Å, where S had 1 In at 2.53 Å and 3 Cd at 2.59 Å.", "These energies put the crystal 20 meV per atom above its competing phases of other formulas, which is within the functional's error, so it is taken as level with them, which narrows the chemical potentials' range or fixes them.", "With the Fermi level at the valence-band top, the formation energy is 4.02 eV at a charge of +1. By these runs that charge is never stable, and in a larger cell the defect may not keep it.", "The remaining notes are on the crystal's structure and ground state.", "At its size, the gap in r²SCAN+rVV10 is typically 20 to 40% too narrow, by our tests, and can be under half the real one."]}, "run_times": {"this_property": ["Our DFT code, r²SCAN single point, 2 runs (4 atoms): 3 s (108 k-points) and 4 s (392 k-points) on 4 vCPUs.", "Our DFT code, r²SCAN single point with band energies, 4 runs (4 atoms, 242 k-points): from 5 s (bands at 19 k-points) to 9 s (bands at 150 k-points) on 4 vCPUs (Intel Xeon), summing to 28 s.", "Our DFT code, HSE06 single point with band energies (4 atoms, 196 k-points, bands at 1 k-point): 35 s on 16 vCPUs (AMD EPYC).", "Our DFT code, r²SCAN single point with band energies (4 atoms, 196 k-points, bands at 4 k-points): 7 s on 4 vCPUs (AMD EPYC).", "Our DFT code, r²SCAN DFPT Γ-point phonons, permittivity and Born charges with their ground state (4 atoms, 392 k-points, further k-points of its own for the field's response): 40 s on 16 vCPUs (AMD EPYC).", "pydefect, finite-size charge corrections, 9 runs: 2 to 3 s each on 4 vCPUs (AMD EPYC), summing to 20 s.", "Its runs, timed or not, include those on the perfect crystal, and any on an element, but not those behind its hull of competing phases."]}}